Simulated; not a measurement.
{"formula": "Ni2PdO4", "space_group": "Cmmm", "property": "shifts of the vibrations at Γ with pressure", "method": {"name": "harmonic modes at Γ, from force constants by displacements in r²SCAN+U, in cells with 2% less and more volume, with the shape and atoms relaxed, in the same magnetic order", "program": "The DFT code, with our own scripts for the modes and their slopes", "known_error": "We haven't tested a magnet's slopes against measurement, but in 14 insulators without moments, half of 62 measured slopes, all under 10 cm⁻¹ per GPa, were met within 0.4."}, "notes": ["A Grüneisen parameter is −d ln ν/d ln V, and a slope is that times the frequency over the bulk modulus, both at zero pressure and 0 K.", "In our tests, two codes' Grüneisen parameters differed by up to 0.15 for lines above 170 cm⁻¹, and mostly by up to 0.4 for those from 90 to 150, and none under 90 was compared. For a line near 90 cm⁻¹ that pressure softens fast, they were −5.9 and −4.4.", "Polar modes are taken at their transverse frequencies.", "The remaining notes are on the crystal's structure and ground state.", "In our tests on oxides of divalent Mn or Ni, the gap in r²SCAN with a U was mostly too narrow, by up to 1.8 eV.", "r²SCAN+U can choose the wrong magnetic order, or give one to a crystal that really has none."], "values": {"highest_mode_slope_cm-1_per_GPa": 1.3, "highest_mode_gruneisen_parameter": 0.31, "least_gruneisen_parameter_of_modes_from_50_cm-1": 0.3, "modes": [{"frequency_cm-1": 142, "symmetry": "B3u", "allowed_in": "infrared", "gruneisen_parameter": 0.9, "slope_cm-1_per_GPa": 0.9, "kinetic_energy_and_motion": "Ni 71%, Pd 24%"}, {"frequency_cm-1": 190, "symmetry": "Au", "allowed_in": "neither Raman nor infrared", "gruneisen_parameter": 2.3, "slope_cm-1_per_GPa": 3.1, "kinetic_energy_and_motion": "Ni 100%"}, {"frequency_cm-1": 198, "symmetry": "B1u", "allowed_in": "infrared", "gruneisen_parameter": 0.83, "slope_cm-1_per_GPa": 1.2, "kinetic_energy_and_motion": "Ni 50%, Pd 39%"}, {"frequency_cm-1": 222, "symmetry": "B2u", "allowed_in": "infrared", "gruneisen_parameter": 1.67, "slope_cm-1_per_GPa": 2.6, "kinetic_energy_and_motion": "Ni 76%, Pd 21%"}, {"frequency_cm-1": 250, "symmetry": "B3u", "allowed_in": "infrared", "gruneisen_parameter": 1.41, "slope_cm-1_per_GPa": 2.5, "kinetic_energy_and_motion": "Ni 79%"}, {"frequency_cm-1": 289, "symmetry": "B1g", "allowed_in": "Raman", "gruneisen_parameter": 3.43, "slope_cm-1_per_GPa": 7.0, "kinetic_energy_and_motion": "O 100%; stretches Ni–O"}, {"frequency_cm-1": 302, "symmetry": "B2u", "allowed_in": "infrared", "gruneisen_parameter": 1.63, "slope_cm-1_per_GPa": 3.5, "kinetic_energy_and_motion": "Ni 80%"}, {"frequency_cm-1": 317, "symmetry": "B3g", "allowed_in": "Raman", "gruneisen_parameter": 2.72, "slope_cm-1_per_GPa": 6.1, "kinetic_energy_and_motion": "O 100%; stretches Ni–O"}, {"frequency_cm-1": 409, "symmetry": "B3u", "allowed_in": "infrared", "gruneisen_parameter": 2.06, "slope_cm-1_per_GPa": 6.0, "kinetic_energy_and_motion": "O 89%; stretches Ni–O"}, {"frequency_cm-1": 419, "symmetry": "B1u", "allowed_in": "infrared", "gruneisen_parameter": 2.06, "slope_cm-1_per_GPa": 6.1, "kinetic_energy_and_motion": "O 89%; stretches Ni–O"}, {"frequency_cm-1": 454, "symmetry": "B2u", "allowed_in": "infrared", "gruneisen_parameter": 1.17, "slope_cm-1_per_GPa": 3.8, "kinetic_energy_and_motion": "O 92%; stretches Ni–O"}, {"frequency_cm-1": 517, "symmetry": "B1g", "allowed_in": "Raman", "gruneisen_parameter": 1.35, "slope_cm-1_per_GPa": 5.0, "kinetic_energy_and_motion": "O 100%; stretches Ni–O"}, {"frequency_cm-1": 526, "symmetry": "Ag", "allowed_in": "Raman", "gruneisen_parameter": 0.3, "slope_cm-1_per_GPa": 1.1, "kinetic_energy_and_motion": "O 100%; stretches Pd–O"}, {"frequency_cm-1": 529, "symmetry": "B2g", "allowed_in": "Raman", "gruneisen_parameter": 0.37, "slope_cm-1_per_GPa": 1.4, "kinetic_energy_and_motion": "O 100%; stretches Pd–O"}, {"frequency_cm-1": 542, "symmetry": "B1u", "allowed_in": "infrared", "gruneisen_parameter": 0.53, "slope_cm-1_per_GPa": 2.0, "kinetic_energy_and_motion": "O 77%, Pd 23%; stretches Pd–O"}, {"frequency_cm-1": 568, "symmetry": "Ag", "allowed_in": "Raman", "gruneisen_parameter": 0.35, "slope_cm-1_per_GPa": 1.4, "kinetic_energy_and_motion": "O 100%; stretches Pd–O"}, {"frequency_cm-1": 581, "symmetry": "B2u", "allowed_in": "infrared", "gruneisen_parameter": 0.47, "slope_cm-1_per_GPa": 1.9, "kinetic_energy_and_motion": "O 75%, Pd 24%; stretches Pd–O"}, {"frequency_cm-1": 608, "symmetry": "B3u", "allowed_in": "infrared", "gruneisen_parameter": 0.31, "slope_cm-1_per_GPa": 1.3, "kinetic_energy_and_motion": "O 76%, Pd 23%; stretches Pd–O"}], "bulk_modulus_GPa": 141, "percent_change_of_axes_for_1_percent_of_volume": {"a": 0.48, "b": 0.32, "c": 0.2}}, "structure": {"cell": {"a": 5.885, "b": 8.462, "c": 2.998}, "sites": [["Ni", "4e", 0.25, 0.25, 0], ["Pd", "2c", 0.5, 0, 0.5], ["O", "4g", 0.2756, 0, 0], ["O", "4j", 0, 0.2643, 0.5]], "relaxed_in": "r²SCAN+U (U = 2.4 eV on Ni)", "starting_structure": "a calculated one from the Alexandria database"}, "ground_state": {"method": "r²SCAN+U", "program": "dft", "energy_above_hull_meV_per_atom": 13, "magnetic_order": "antiferromagnetic"}, "notes_on_the_results": {"notes": ["A separate calculation of its harmonic spectrum, by frozen waves, found no imaginary mode at its own wavevectors."]}, "run_times": {"this_property": ["r²SCAN+U relaxation in a fixed cell, 6 runs (7 atoms, 540 k-points, spin-polarised): from 10 s (1 step) to 23 s (3 steps) on 16 vCPUs (AMD EPYC), summing to 93 s.", "r²SCAN+U finite-difference Γ-point phonons with their ground state, 3 runs (7 atoms, 224 k-points, spin-polarised): 56 to 93 s each on 16 vCPUs, summing to 4.0 min.", "Together these used 89 vCPU-minutes."]}}